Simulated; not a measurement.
{"formula": "Ta6Co16Ge7", "space_group": "Fm-3m", "property": "altermagnetism and spin splitting", "method": {"name": "r²SCAN", "program": "dft", "known_error": "Its classing of a given order agreed with a second analysis for all 137 antiferromagnets in our tests, so it is as sure as the calculated order and structure."}, "notes": ["The values leave out spin–orbit coupling.", "The remaining notes are on the crystal's structure and ground state.", "r²SCAN puts the magnetic metals Cr, Fe and Co too low in energy beside many of their compounds, so one that has been made can seem unstable, most of all where that element is among its competing phases.", "r²SCAN can give a metal moments that are too large, or that the real one lacks, and can choose the wrong order."], "structure": {"cell": {"a": 11.321}, "sites": [["Ta", "24e", 0.2997, 0, 0], ["Co", "32f", 0.1188, 0.1188, 0.1188], ["Co", "32f", 0.3299, 0.3299, 0.3299], ["Ge", "4a", 0, 0, 0], ["Ge", "24d", 0, 0.25, 0.25]], "relaxed_in": "r²SCAN", "starting_structure": "a calculated one from the Materials Project"}, "values": {"is_altermagnet": false, "largest_spin_moment_within_a_sphere_μB": 1.28, "best_other_order_less_best_altermagnet_meV_per_magnetic_atom": -52}, "ground_state": {"method": "r²SCAN", "program": "dft", "energy_above_hull_meV_per_atom": 94, "magnetic_order": "antiferromagnetic"}, "notes_on_the_results": {"notes": ["In the calculated order, spins are parallel out to 2.56 Å, and opposed in all of the Co1–Co1 pairs at 2.69 Å and in none at 3.80 Å. An element's sites are numbered as they come in the structure. The real crystal's pattern can be another.", "It isn't an altermagnet, since an inversion takes one spin's atoms to the other's, which makes the two spins' bands the same at every k-point. Of the orders that were searched, the best altermagnet lies 52 meV per Co higher. That compares the best order of each sort on the structure and k-points of the search's rougher runs, and so leaves out what each gains by relaxing."]}}